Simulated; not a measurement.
{"formula": "Y6IrGe2", "space_group": "P-62m", "property": "a calculation that gave no result", "of": {"calculation": "magnetocrystalline anisotropy", "settings": {"functional": "r2SCAN", "self-consistent": false}}, "method": {"name": "magnetocrystalline anisotropy, for the crystal as relaxed in r²SCAN", "program": "dft"}, "notes": ["The remaining notes are on the crystal's structure and ground state.", "r²SCAN can give a metal moments that are too large, or that the real one lacks, and can choose the wrong order."], "structure": {"cell": {"a": 7.855, "c": 4.281}, "sites": [["Y", "3f", 0.4039, 0, 0], ["Y", "3g", 0.7476, 0, 0.5], ["Ir", "1a", 0, 0, 0], ["Ge", "2d", "1/3", "2/3", 0.5]], "relaxed_in": "r²SCAN", "starting_structure": "a calculated one from the Open Quantum Materials Database"}, "ground_state": {"method": "r²SCAN", "program": "dft", "energy_above_hull_meV_per_atom": 62, "magnetic_order": "ferromagnetic"}, "notes_on_the_results": {"notes": ["The anisotropy is not settled, since the spins' response to spin–orbit coupling could not be solved."]}, "run_times": {"this_calculation": ["r²SCAN single point with force-theorem magnetic anisotropy, stopped by an error (9 atoms, 225 k-points, spin-polarised): 43 s on 16 vCPUs (AMD EPYC)."]}}